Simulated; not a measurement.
{"film": "amorphous In–Ga–Zn oxide (In:Ga:Zn = 2:3:1)", "defect": "one added H", "method": "Plane-wave PAW DFT in VASP 6.6.1, with the potentials In_d, Ga_d_GW, Zn, O and H, at 450 eV, in a periodic amorphous cell of about 72 metal atoms, made self-consistent at the one k-point (¼, ¼, ¼). Each run begins with a rough one in PBEsol, which in a charged cell gives a BRMIX warning, as it starts from neutral atoms. Every run is a single point at a structure that r²SCAN relaxed in our DFT code, in a cell that a learned potential had quenched. A defect's structure is a minimum from a search about one site. It needn't be the lowest there, nor its charge the stable one. The cell has one defect for about 100 O, and a uniform background cancels any charge. Its O are matched to the perfect film's by the least movement, which also names any vacant site, and a distance from the defect is from the nearest of that site and its H. r²SCAN and LAK are meta-GGAs, and HSE06 is a screened hybrid. A shift is a core electron's binding energy, as XPS sees it, less its element's mean in the perfect cell. An initial-state shift has no hole, and is that of the depth of r²SCAN's 1s level, for the metals too. A shift with the hole comes from the cost in total energy of taking an electron from one atom's O 1s, In 3d, Ga 2p or Zn 2p shell and out of the cell, while the valence electrons relax, without spin, and the atoms and the other core electrons are held. That cost less the 1s level's depth is set against its mean over eight O, or two atoms of that metal, drawn at random from the perfect cell, and the difference is added to the initial-state shift. A defect's cell is aligned with the perfect one on the levels of the half of the atoms that lie furthest from the defect. The atoms described are any hydroxyl's O, the nearest metal to any H on metal and, where electrons are trapped, the nearby metal or pair of metals whose spheres gain most s electrons in r²SCAN. Beside an H, those must also match the metals that hold the electrons in our DFT code. If that leaves no O or no metal, the most changed one is added, which is that within 4 Å whose 1s level the defect moves most, up or down. In, Ga and Zn count as bonded to O within 2.65, 2.35 and 2.5 Å, and to H within 2.45, 2.2 and 2.25, and H to O within 1.3.", "film's_making": "The film is modelled by 8 cubic, periodic and stoichiometric cells of 174 atoms, with no surface and no hydrogen of their own. A learned potential cooled each from a melt, at 10 K/ps from 1,900 to 700 K, at no pressure. r²SCAN relaxed the cells to zero pressure, though a cube keeps a shear stress of about 1 GPa, and aged them: it put a vacancy (neutral, and +2) or a proton at each O, or a hydride beside each metal atom, relaxed, undid that and relaxed again, and kept any form that was over 0.04 eV lower with no O–O or metal–metal bond. A wider search can still find lower ones. A sputtered or ALD film isn't made so, and its structure may differ.", "known_errors": "An initial-state shift can have the wrong sign beside a defect: in our first 450 or so defects, r²SCAN's hole added 0.4 to 1.0 eV at a hydroxyl, and took 0.3 to 1.0 eV from a metal with trapped electrons, 0.2 ± 0.1 from a hydride's metal and 0.1 ± 0.2 from an O beside a vacancy. Beside a charged defect that was alone, with no free carriers, the shifts would be roughly 0.2 eV higher for each positive charge and lower for each negative one, which can be 100% of them, and that isn't added. The few drawn atoms leave the zero of the shifts with a hole unsure by about 0.04 eV, or 8% of a shift of 0.5 eV. In five defects' cells, a cutoff of 600 eV or four k-points moved r²SCAN's shifts by at most 0.01 eV, or 2% of their mean size. Between gases, such shifts were within about 5% of those of PySCF with all electrons, though each metal had only two or three gases. No larger cell was tried, and no second code has repeated a film.", "lab_check": "Against hydroxyls' measured O 1s shifts in eight crystalline hydroxides and oxyhydroxides, r²SCAN's were 14% (0.16 eV) off on average, mostly too small, which passes our bar of 25%. LAK's and HSE06's were 12% off. In amorphous InGaZnO₄, ZnGa₂O₄ and ZnAl₂O₄, seven separations of O 1s from a metal's line, less the same in that metal's own oxide, were 92% (0.23 eV) off in r²SCAN, which misses that bar, though the sources themselves scatter by 0.1 to 0.3 eV. The shifts of metal–metal bonds in GaSe and InSe had the right sign and were 33% too small, but are too few for a test. No shift at a vacancy or a hydride was checked.", "series": "XPS shifts: added H atoms in amorphous In–Ga–Zn oxide (In:Ga:Zn = 2:3:1)", "cell": {"name": "cell 8, site 119", "atoms_with_no_defect": "In24 Ga36 Zn12 O102", "side_Å": 12.92, "film's_density_g/cm³": 5.81}, "charge": "+1", "hydrogen_is": "a hydroxyl", "atoms_within_4_Å_of_the_defect_or_described_below,_by_their_numbers_in_this_cell,_xyz_in_Å": "H 174: 0.00 0.00 0.00; O 160: 0.97 -0.07 -0.01; O 148: -1.76 -0.22 0.77; Ga 50: 1.58 -1.46 1.09; Ga 41: -0.87 -0.20 2.44; In 6: 1.86 0.27 -1.94; O 167: -0.61 -2.64 0.05; O 80: 0.31 2.73 0.29; Ga 48: -2.19 -1.72 -0.46; O 155: 0.26 -1.69 2.37; O 72: -0.11 0.97 -2.80; O 144: 0.59 0.86 2.83; Ga 29: 1.32 2.11 1.71; O 106: -2.49 2.22 -0.59; Ga 42: -3.28 0.83 0.40; O 119: -1.88 -1.89 -2.28; Ga 47: -1.43 3.27 0.54; O 163: 3.55 -0.52 -0.79; O 113: 2.05 -1.82 -2.49; O 161: 2.31 -2.90 0.25; O 172: 3.08 1.88 1.25; O 117: 2.38 2.47 -1.70; O 82: 3.07 -0.95 2.12; Ga 38: -0.73 -3.34 1.85; In 11: -1.65 2.47 -2.56; In 20: -1.08 -0.68 -3.73; O 150: -3.85 -0.49 -0.78; O 170: -1.56 2.84 2.34", "atoms": [{"line": "O 1s of atom 160", "is": "a hydroxyl's O", "neighbours_(and_how_many_O_each_metal_has)": "Ga at 1.88 Å (4 O), In at 2.15 Å (6 O); H at 0.975 Å", "from_the_defect_Å": 0.98, "in_the_perfect_film": "Ga at 1.84 Å (4 O), Ga at 1.97 Å (5 O), In at 2.09 Å (6 O)", "moved_from_there_Å": 0.32, "initial-state_shift_in_r²SCAN_eV": 1.07, "of_which_the_change_from_the_perfect_film_eV": 1.05, "shift_with_the_hole_eV": {"r²SCAN": 1.72, "LAK": 1.86, "HSE06": 1.74}}, {"line": "Ga 2p of atom 50", "is": "the most changed metal within 4 Å", "neighbours": "O at 1.82, 1.85, 1.88 and 1.88 Å; nearest metal Ga at 3.06 Å", "from_the_defect_Å": 2.41, "in_the_perfect_film": "O at 1.83, 1.84, 1.85 and 1.91 Å; nearest metal Ga at 3.06 Å", "moved_from_there_Å": 0.08, "initial-state_shift_in_r²SCAN_eV": 0.3, "of_which_the_change_from_the_perfect_film_eV": 0.27, "shift_with_the_hole_eV": {"r²SCAN": 0.4, "LAK": 0.4, "HSE06": 0.38}}], "other_atoms_within_4_Å": {"columns": "the atom (and its neighbours), its distance from the defect in Å, its initial-state shift in r²SCAN, and the change in that from the perfect film, in eV", "rows": ["O 148 (Ga3) 1.94 0.72 0.20", "Ga 41 (4 O) 2.59 0.11 0.03", "In 6 (6 O) 2.70 -0.09 -0.08", "O 167 (InGa2) 2.71 -0.05 -0.09", "O 80 (Ga3) 2.76 0.15 0.00", "Ga 48 (5 O) 2.82 0.37 0.02", "O 155 (Ga3) 2.92 -0.01 0.10", "O 72 (In3Zn) 2.96 0.31 -0.18", "O 144 (InGa2, was InGa2Zn) 3.01 0.13 -0.28", "Ga 29 (4 O, was 5 O) 3.02 -0.10 -0.13", "O 106 (InGa2) 3.39 0.41 -0.10", "Ga 42 (4 O) 3.41 0.34 0.03", "O 119 (InGaZn) 3.51 0.08 -0.09", "Ga 47 (4 O) 3.60 0.06 -0.04", "O 163 (In2GaZn) 3.67 -0.17 -0.01", "O 113 (InGa2) 3.70 -0.36 0.02", "O 161 (Ga3) 3.72 0.24 0.07", "O 172 (In2GaZn) 3.82 0.00 0.10", "O 117 (In2Ga2) 3.83 0.23 0.01", "O 82 (InGa2Zn) 3.85 0.32 0.14", "Ga 38 (5 O) 3.89 -0.29 -0.04", "In 11 (6 O) 3.92 0.33 -0.17", "In 20 (5 O) 3.95 0.28 -0.12", "O 150 (InGa2, was InGa3) 3.96 0.52 0.04", "O 170 (InGaZn) 4.00 0.18 -0.04"]}, "initial-state_shifts_in_r²SCAN_of_the_cell's_101_O_other_than_a_hydroxyl's": {"mean_change_from_the_perfect_film_of_the_16_within_4_Å_eV": -0.01, "greatest_eV": {"here": 0.94, "at_the_same_sites_in_the_perfect_film": 0.98}, "number_over_+0.8_eV": {"here": 1, "at_the_same_sites_in_the_perfect_film": 3}}, "rough_addition_to_the_shifts_beside_the_defect_if_it_were_alone,_with_no_background_or_free_carriers,_as_a_point_charge_in_the_film's_calculated_static_permittivity_eV": 0.2, "mean_seconds_for_one_hole_on_16_vCPUs,_with_the_last_two_starting_from_r²SCAN's_orbitals": {"the start in PBEsol": 272, "r²SCAN": 416, "LAK": 538, "HSE06": 2740}, "run_times": ["r²SCAN ground state, with core levels and field gradients, in VASP, 2 runs (174 to 175 atoms): 617 to 685 s each on 16 vCPUs (Intel Xeon).", "single points with a core hole in r²SCAN, then LAK, then HSE06, in VASP, 2 runs (175 atoms): 3,766 to 4,169 s each on 16 vCPUs (AMD EPYC, Intel Xeon).", "LAK ground state, with core levels and field gradients, in VASP (175 atoms): 862 s on 16 vCPUs (AMD EPYC).", "HSE06 ground state, with core levels and field gradients, in VASP (175 atoms): 3,622 s on 16 vCPUs (AMD EPYC)."]}